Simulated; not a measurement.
{"formula": "HfTiAu2", "space_group": "P4mm", "property": "Mössbauer parameters", "of": {"nucleus": "197Au"}, "method": {"name": "r²SCAN", "program": "dft", "known_error": "Those of linear gold(I) were 11 to 38% too small, and those of square-planar gold(III) up to 1.9 mm/s off, most of all where the measured one is near zero. These runs use the DFT code's usual PAW data, as the ground state did."}, "notes": ["The hyperfine field rests on the calculated magnetic order, leaves out its orbital and dipolar parts, which can be as large, and isn't given as a value. It has hardly been tested at this nucleus, and may be several times off.", "Spin–orbit coupling is left out, which can move the gradients at and beside Hf and Au. In our tests it moved some heavy elements' by next to nothing, and Bi's in Bi₂Se₃ by over half.", "The gradients are those of the magnetic state, whose order, uneven filling of the orbitals or slight distortion can give a site a gradient or an asymmetry that the structure's symmetry forbids.", "The line was fitted to shifts from −1.47 to +2.45 mm/s, so one outside that range may be further off."], "caution": "The crystal's structure or ground state is in some doubt; see the notes after the results.", "values": {"sites": {"Au1": {"isomer_shift_mm_per_s": null, "quadrupole_splitting_mm_per_s": -1.91, "Vzz_1e21_V_per_m2": -18.1, "asymmetry": 0, "Vzz_axis": "along c (towards a neighbouring Hf)", "contact_hyperfine_field_T": null}, "Au2": {"isomer_shift_mm_per_s": null, "quadrupole_splitting_mm_per_s": -1.94, "Vzz_1e21_V_per_m2": -18.3, "asymmetry": 0, "Vzz_axis": "along c (towards a neighbouring Ti)", "contact_hyperfine_field_T": null}}}, "structure": {"cell": {"a": 3.423, "c": 6.181}, "sites": [["Hf", "1a", 0, 0, 0], ["Ti", "1b", 0.5, 0.5, 0.2857], ["Au", "1a", 0, 0, 0.4973], ["Au", "1b", 0.5, 0.5, 0.7627]], "relaxed_in": "r²SCAN", "starting_structure": "a calculated one from the Open Quantum Materials Database"}, "ground_state": {"method": "r²SCAN", "program": "dft", "energy_above_hull_meV_per_atom": 14, "magnetic_order": "antiferromagnetic", "kind_of_order_is_decided_in_this_method": false}, "notes_on_the_results": {"notes": ["The parameters are for atoms at rest. Velocities are for the γ ray of 77.3 keV. The splitting has the sign of eQVzz, for the ground level's tabulated quadrupole moment Q of +547 mb (Stone, IAEA, INDC(NDS)-0833, 2021). A site's number counts its element's sites in the structure's order.", "At Au1 the isomer shift comes out as +4.67 mm/s.", "At Au1 the calculation gives a contact hyperfine field of zero.", "At Au2 the isomer shift comes out as +4.89 mm/s.", "At Au2 the calculation gives a contact hyperfine field of size 7.1 T.", "By Löwdin's projections in the DFT code, Au1's d orbitals hold 9.59 electrons, and dxy + dx²−y² − (dxz + dyz)/2 − dz² is +0.04, with z along the axis of Vzz; Au2's d orbitals hold 9.56 electrons, and dxy + dx²−y² − (dxz + dyz)/2 − dz² is +0.02, with z along the axis of Vzz. These counts move charge from anions to cations, so they compare only between sites with like neighbours, and to about 0.03 electron. A positive imbalance makes Vzz more positive, but uneven p orbitals, which aren't counted, often outweigh it.", "The isomer shift is against a source in Pt, from the density at the nucleus by a straight line that is fitted to the measured shifts of 12 sites. It misses those by nearly a fifth of their range, so the shift isn't given as a value.", "The remaining notes are on the crystal's structure and ground state.", "The magnetic order is undecided, since the lowest states are too close to rank with confidence. Only some starts reach its moments, and DFT often gives such a metal moments that the real one lacks, so this one's may not be real."]}, "run_times": {"this_property": ["r²SCAN single point with electric field gradients (8 atoms, 3,087 k-points, spin-polarised): 4.1 min on 16 vCPUs (Intel Xeon).", "r²SCAN single point with electric field gradients on a coarser k-mesh as a check (8 atoms, 1,600 k-points, spin-polarised): 8.1 min on 4 vCPUs (Intel Xeon).", "r²SCAN single point (8 atoms, 1,568 k-points, spin-polarised): 59 s on 16 vCPUs (AMD EPYC).", "Together these used 1.9 vCPU-hours."]}}